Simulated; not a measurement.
{"formula": "CaLaPt5Ge2", "space_group": "P4/mmm", "property": "optical response and colour of a metal", "method": {"name": "r²SCAN", "program": "dft", "known_error": "In our tests on 21 metals, its reflectance near 633 nm missed the measured one by 4 percentage points in the median, but by 19 to 28 in copper, TiN and AuAl₂, and in an earlier test by 38 in VN."}, "notes": ["The spectrum is that of independent particles, without local fields or spin–orbit coupling. The free electrons' damping isn't calculated, but taken as 0.1 eV. The transitions between bands are smeared by 0.1 eV, and their lifetimes, which would smooth peaks and dips, are left out.", "A reflectance is a flat surface's at normal incidence, and the colour is that of its mirror reflection in daylight. They and ε are means over polarisations. The film is free-standing and has that mean ε, and the sunlight is AM1.5G. The sphere is far smaller than the wavelength, and a value for a range is a mean over photon energy.", "r²SCAN misplaces the f levels of La, so the transitions from or to them are unreliable.", "The lowest plasmon is taken as the first energy at which ε₁ rises through zero with an ε₂ under 2, or under 5 if that zero is sharp. The strongest peak of energy loss can lie far higher. Over 8 eV ε₁ often grazes zero, so the plasmon can be many eV wide, and another zero could have counted. Its energy hasn't been tested against measurement."], "structure": {"cell": {"a": 4.287, "c": 9.173}, "sites": [["Ca", "1a", 0, 0, 0], ["La", "1b", 0, 0, 0.5], ["Pt", "1d", 0.5, 0.5, 0.5], ["Pt", "4i", 0, 0.5, 0.2674], ["Ge", "2h", 0.5, 0.5, 0.1355]], "relaxed_in": "r²SCAN", "starting_structure": "a calculated one from the Alexandria database"}, "values": {"unscreened_plasma_energy_of_free_electrons_eV": 3.3, "least_unscreened_plasma_energy_over_polarisations_eV": 2.92, "polarisation_of_plasmon_and_onset": "across c", "lowest_plasmon_eV": 13.19, "interband_onset_eV": null, "reflectance_percent": {"450 nm": 55, "550 nm": 62, "633 nm": 64, "650 nm": 64}, "permittivity_at_633_nm": {"ε1": -7.4, "ε2": 28}, "interband_ε2": {"0.5 eV": 64, "0.75 eV": 36, "1 eV": 26, "1.25 eV": 33, "1.5 eV": 42, "2 eV": 27, "3 eV": 11, "5 eV": 8.1}, "plasmonic_quality_−ε1/ε2_at_633_nm": 0.26, "colour_CIELAB": {"L*": 83, "a*": 0, "b*": 6, "C*": 6}, "sunlight_absorbed_by_an_opaque_piece_percent": 39, "daylight_through_a_10_nm_film_percent": 20, "width_of_hyperbolic_range_eV": 0.0, "absorption_of_a_small_sphere_in_water_um2_per_um3": {"400 to 700 nm": 16, "700 to 1350 nm": 3.7}, "mean_interband_ε2_from_800_to_2500_nm": 36}, "ground_state": {"method": "r²SCAN", "program": "dft", "energy_above_hull_meV_per_atom": 86, "magnetic_order": "none"}, "notes_on_the_results": {"notes": ["The free electrons' plasma energy is 3.30 eV (3.5 across c and 2.9 along c). The plasmon is given for light polarised across c, where the crystal conducts best. That polarisation's ε₁ first rises through zero at 0.85 eV, but with an ε₂ of 28 that is too damped to count as a plasmon. The lowest zero that is sharp, or has little loss, is the plasmon at 13.19 eV.", "Up to 8 eV, the mean ε₂ of the transitions between bands has a local peak of 43 at 1.5 eV. For light polarised across c, the ε₂ of the transitions between bands is already over 1 at 0.3 eV, the lowest energy that is looked at, so no onset is given. A clear window, in which it stays under 1 just above the plasmon, is looked for only where the plasmon lies under 5 eV.", "At 633 nm, depending on the polarisation, it reflects 66% across c and 59% along c, a contrast of 7 points.", "The absorption of a small sphere of it in water has no strong, clear peak between 0.5 and 5 eV, but rises to 54 μm² per μm³ by 5 eV. The sphere's plasmon needs ε₁ near −3.5 and a small ε₂.", "From 3.68 eV to 4.48 eV, ε₁ is negative for one polarisation and positive for another, and that is the widest of several such stretches. But to count as hyperbolic it has to be larger in size than ε₂ in both, and no such range is 0.05 eV wide. Within that stretch it comes nearest at 4.28 eV, where ε is 1.1 + 7.5i across c and −0.80 + 8.0i along c."]}, "run_times": {"this_property": ["r²SCAN single point with independent-particle optics (9 atoms, 384 k-points, 192-point k-mesh for the optics, 163 bands, k·p interpolation between the k-points): 1.9 min on 4 vCPUs (AMD EPYC)."]}}